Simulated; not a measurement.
{"formula": "LaSeF", "space_group": "P6_3/mmc", "property": "point defect", "of": {"defect": "F vacancy"}, "method": {"name": "HSE06 supercell at one k-point, with the atoms held where r²SCAN left them after a search in PBEsol, and corrected for its size", "program": "VASP 6.6.1, with our DFT code for the band gap and the permittivities, and pydefect 0.10.1 for the correction", "known_error": "Seven anion vacancies' levels were 0.5 eV from measured ones on average."}, "notes": ["Charges from +1 to −1 were calculated, in a supercell of 48 atoms whose images lie 11.0 Å apart. There, at one mean-value k-point, away from Γ, VASP relaxed five defect structures with PBEsol, and then, with r²SCAN, the best at each charge that the defect held. A relaxation stops, often at its first step in the second functional, once it is predicted to gain under 4 meV more in the first or 8 meV in the second, and that gain is counted. One that runs out of steps may have up to 50 meV left. The size correction (after Kumagai and Oba) uses a static permittivity of 18 to 21 by axis.", "The remaining notes are on the crystal's structure and ground state.", "The gap in r²SCAN is typically 20 to 30% too narrow, by our tests."], "caution": "Some of these results are doubtful; see the notes after them.", "values": {"host_band_gap_eV": 2.63, "stable_charges": [1, 0], "transition_levels": [{"charges": "+1/0", "above_valence_band_eV": 2.61, "below_conduction_band_eV": 0.02, "kind": "shallow donor"}]}, "structure": {"cell": {"a": 4.223, "c": 8.247}, "sites": [["La", "2c", "1/3", "2/3", 0.25], ["Se", "2a", 0, 0, 0], ["F", "2d", "1/3", "2/3", 0.75]], "relaxed_in": "r²SCAN", "starting_structure": "a calculated one from the Materials Project"}, "ground_state": {"method": "r²SCAN", "program": "our DFT code", "energy_above_hull_meV_per_atom": 0, "magnetic_order": "none"}, "notes_on_the_results": {"notes": ["VASP then ran HSE06 on three of the defect's structures and on the perfect cell, with the atoms held. Those are the states that were stable in r²SCAN or might become so, and the hybrid hasn't tested any other charge. The valence-band top is the perfect cell's highest level, moved by r²SCAN's step from its k-point to the true top, and the gap of 2.6 eV is HSE06's by our DFT code.", "As the Fermi level rises through the gap, the defect's charge goes from +1 to 0. (+1/0) is shallow: no deeper state of its electron was found, and a hydrogen-like model with a calculated band mass of 0.45 free-electron masses binds it by roughly 0.018 eV. No negative state was found to be stable in the gap.", "Counting from the valence-band top, the study from r²SCAN's energies, in the same gap, has (+1/0) at 2.52 eV.", "At a charge of +1, its 3 nearest La (at first 2.44 Å away) move about 0.15 Å outwards.", "Much of the conduction-band bottom lies on La, whose 4f levels r²SCAN misplaces, so the defect's levels are less sure than usual.", "A shallow level's depth isn't the hybrid's own, since the model takes its mass and permittivity from the study in r²SCAN. HSE06 often makes so wide a gap too narrow, by a few tenths of an eV or, in the widest, by over 2 eV, so levels may lie further from one edge or both than is given, and one just inside the true gap may be missed.", "The remaining notes are on the crystal's structure and ground state.", "Only estimates put some other structures of this formula higher, so one may still be lower. They rest partly on a stored DFT result in our DFT code's r²SCAN+D4, shifted by a fit to the scale of our DFT code's r²SCAN, and partly on structures that a learned potential relaxed, and DFT didn't."]}, "run_times": {"this_property": ["Our DFT code, r²SCAN single point (6 atoms, 108 k-points): 6 s on 4 vCPUs (AMD EPYC).", "Our DFT code, HSE06 single point (6 atoms, 108 k-points): 20 s on 16 vCPUs (AMD EPYC).", "Our DFT code, r²SCAN single point with band energies (6 atoms, 196 k-points, bands at 4 k-points): 6 s on 4 vCPUs (AMD EPYC).", "Our DFT code, r²SCAN DFPT Γ-point phonons, permittivity and Born charges with their ground state (6 atoms, 196 k-points, further k-points of its own for the field's response): 24 s on 16 vCPUs (AMD EPYC).", "pydefect, finite-size charge corrections, 8 runs: 2 to 3 s each on 4 vCPUs, summing to 19 s.", "Its runs, timed or not, include those on the perfect crystal, and the semilocal search for the defect's structures."]}}